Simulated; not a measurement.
{"formula": "La2Cu2In", "space_group": "P4/mbm", "property": "surface energy and work function", "of": {"face": "(2 0 1)", "termination": "Cu, with La at 0.25 Å beneath it as cut"}, "method": {"name": "r²SCAN on a slab", "program": "dft", "known_error": "In our r²SCAN tests, work functions were 0.2 eV too low on average and up to 0.7 (37 faces of 16 crystals), and five elements' mean surface energies within 21% of measurement; compounds' are untested."}, "notes": ["The surface stress is rough: in our test on one face of a metal, it went from 0.8 to 1.9 N/m with the mesh and the thickness.", "The cut breaks 13.8 La–Cu (3.02 to 3.08 Å), 9.2 La–In (3.49 Å), 4.6 Cu–In (3.15 Å) and 4.6 La–La (3.95 Å) bonds per nm², for the two new faces together.", "The slab is bare and stoichiometric. A learned potential (PET-OMat) chose its cut and starting positions, from which r²SCAN relaxed it, with its middle held. A reconstruction may have been missed, and no other thickness was tried."], "structure": {"cell": {"a": 7.837, "c": 3.953}, "sites": [["La", "4g", 0.1787, 0.6787, 0], ["Cu", "4h", 0.3847, 0.8847, 0.5], ["In", "2b", 0, 0, 0.5]], "relaxed_in": "r²SCAN", "starting_structure": "a measured one from the Crystallography Open Database", "slab": {"atoms": 40, "thickness_A": 11.1, "surface_cell": {"a": 7.84, "b": 11.13, "gamma": 90.0}}}, "values": {"surface_energy_J_per_m2": 0.9, "work_function_eV": 3.2, "tensile_surface_stress_averaged_over_directions_N_per_m": 1.0, "outer_atoms_move_out_from_slab_middle_A": {"Cu": -0.23}}, "ground_state": {"method": "r²SCAN", "program": "dft", "energy_above_hull_meV_per_atom": 7, "magnetic_order": "none"}, "run_times": {"this_property": ["The learned potential PET-OMat, first guess at the structure, which DFT may not use (10 atoms): 10 s on 4 vCPUs (AMD EPYC).", "The learned potential PET-OMat, screening and relaxations of candidate slabs, 3 runs (at most 112 atoms): from 31 s (1 face) to 4.1 min (11 faces) on 16 vCPUs, summing to 5.4 min.", "r²SCAN relaxation in a fixed cell, 5 runs (cell with vacuum): from 46 s (20 atoms, 50 k-points, 5 steps) to 1.8 min (40 atoms, 30 k-points, 6 steps) on 16 vCPUs (AMD EPYC), summing to 6.7 min.", "r²SCAN single point, 9 runs: from 20 s (10 atoms, 882 k-points) to 75 s (40 atoms, 56 k-points, cell with vacuum) on 16 vCPUs (AMD EPYC), summing to 6.9 min.", "Together these used 5.1 vCPU-hours.", "These runs were for 5 cuts of its faces together."]}}